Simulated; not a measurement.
{"formula": "PdPt9In2", "space_group": "P4/mmm", "property": "orbital make-up of the electronic states", "method": {"name": "r²SCAN, with Löwdin's projections of the states", "program": "our DFT code", "known_error": "In our tests on 61 crystals, our DFT code and VASP agreed within 0.05 eV on a centre and 1 point on a share nine times in ten, but another choice of orbitals often changes a share by 10 to 60% of itself, and typically moves a centre by 0.1 eV, or by 0.3 for an early metal's d and 0.7 for a metal's p."}, "notes": ["Our DFT code projects the states on free atoms' orbitals, made orthogonal by Löwdin's method, and our own script averages over energy, so counts and shares are approximate.", "A shell's centre is the mean energy of the middle 80% of its filled states, over all its element's atoms, and its marks are the means around their 10% and 90% points. Its count includes its share of the bonds, so a formally empty shell has one too.", "Energies are from the Fermi level, and states are counted down to −12 eV, or −17 for In 5s and In 5p. A shell may have gaps between its marks, so its centre is a mean and needn't be a level. Weight in a distant band can pull a mark far out, and the centre too.", "Densities of states are of both spins, and are converged to about 5%, except beside narrow peaks and in dips. Those at the Fermi level are averaged over about 0.1 eV, so beside a steep edge they take in its tail.", "The rest of the states lies in shells that aren't named, such as most elements' outer s, or in no orbital, as between the atoms. Most metals' empty p shells aren't projected on, so their neighbours' counts and shares take in part of that weight.", "These states are calculated without spin–orbit coupling, which would split In 5p and Pt 5d."], "values": {"filled_shells": {"Pd 4d": {"electrons_per_atom": 9.2, "centre_eV": -2.76, "lower_mark_eV": -5.4, "upper_mark_eV": -0.5}, "Pt 5d": {"electrons_per_atom": 9.0, "centre_eV": -3.23, "lower_mark_eV": -5.6, "upper_mark_eV": -0.9}, "In 5s": {"electrons_per_atom": 1.1, "centre_eV": -6.93, "lower_mark_eV": -9.4, "upper_mark_eV": -1.3}, "In 5p": {"electrons_per_atom": 2.1, "centre_eV": -4.86, "lower_mark_eV": -7.7, "upper_mark_eV": -1.7}}, "states_at_the_fermi_level_per_eV_per_atom": 0.99, "mean_states_per_eV_per_atom_in_ranges_from_the_fermi_level": {"−1.5 to 0 eV": 1.07, "−0.3 to 0 eV": 0.93, "0 to 0.3 eV": 0.81, "0 to 1.5 eV": 0.38}, "shares_at_the_fermi_level_percent": {"Pt 5d": 80, "Pd 4d": 8, "In 5p": 2, "In 5s": 2, "the rest": 8}, "states_at_the_fermi_level_per_eV_per_atom_of_its_element": {"Pd 4d": 0.99, "Pt 5d": 1.06, "In 5s": 0.11, "In 5p": 0.11}}, "structure": {"cell": {"a": 4.003, "c": 11.865}, "sites": [["Pd", "1a", 0, 0, 0], ["Pt", "1c", 0.5, 0.5, 0], ["Pt", "2e", 0, 0.5, 0.5], ["Pt", "2h", 0.5, 0.5, 0.3311], ["Pt", "4i", 0, 0.5, 0.1629], ["In", "2g", 0, 0, 0.3302]], "relaxed_in": "r²SCAN", "starting_structure": "a calculated one from the Alexandria database"}, "ground_state": {"method": "r²SCAN", "program": "our DFT code", "energy_above_hull_meV_per_atom": 11, "magnetic_order": "none"}, "notes_on_the_results": {"notes": ["Within 1.5 eV of the Fermi level the density of states, per eV and atom and averaged over about 0.1 eV, is highest (1.52) at the lower end of that range. Within 1.5 eV of the Fermi level it is lowest (0.15) at +1.20 eV."]}, "run_times": {"this_property": ["Our DFT code, r²SCAN single point with density of states (12 atoms, 243 k-points, 1,536-point k-mesh for the density of states): 24 s on 16 vCPUs (AMD EPYC)."]}}